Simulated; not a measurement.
{"material": "amorphous Ge₇₄Bi₂₀Al₆ oxide", "nominal_atomic_percent": {"Al": 2.09, "Bi": 6.97, "Ge": 25.78, "O": 65.16}, "how_its_cells_were_made": "The learned potential PET-MAD-S 1.6 cooled 6 melts of about 100 atoms (starting temperature 3300 to 3700 K) at 72 to 82 K/ps, with its pressure corrected to DFT's, to 45% of their starting temperature, and then to 300 K in a few ps. VASP, in r²SCAN+rVV10 without spin, then relaxed each glass's atoms and volume at 0 K. Springs kept the hot anions from pairing. So fast a quench leaves more disorder than a real glass has, and the composition may really crystallise or unmix.", "cells": 6, "density": {"method": "The volume that VASP's r²SCAN+rVV10 gave after the learned potential's quench.", "known_error": "It was 4% from the measured density (root mean square) in 45 oxide glasses and dense films.", "g_per_cm3": 4.77}, "thermal_conductivity": {"method": "Calculated by the harmonic theory of Allen and Feldman, in r²SCAN+rVV10 without spin, by our plane-wave PAW DFT code. That relaxed each cell's atoms again at its volume, to 0.003 eV/Å, and found its force constants by perturbation theory, at 500 eV and Γ. They were interpolated to 4×4×4 wavevectors, with the long-ranged forces of the Born charges. A mode's diffusivity sums its couplings to the others by the heat flux, and we gave that sum's delta function a Gaussian's standard deviation of 1 to 1.1 meV, which is four spacings of the lower half of the modes. The modes have Bose–Einstein statistics, and the structure is frozen at every temperature. Anharmonicity, the long free paths of sound waves, any electrons' heat and a film's interfaces are left out.", "known_error": "It usually reads low, and it failed its check on films. For about 55 bulk oxide glasses at room temperature, it gave a median 0.8 of the measured value, and 0.65 to 1.1 for eight in ten. About a quarter of those were measured as diffusivities, which we multiplied by our own heat capacities. For 19 oxide and nitride films the median was 0.8 too, but that range was 0.5 to 1.6, and it predicted the changes between one laboratory's films no better than assuming none. In–Zn and In–Ga–Zn oxides read 0.45 to 0.75, and no oxide of Hf or Zr could be checked. Other temperatures are nearly unchecked, and the cold values can be much lower still, as Si₃N₄'s was at 100 K.", "numerical_tests": "In tests on three to fourteen oxide cells each, other k-points, a higher cutoff or HSE06 moved the value at 300 K by under 2%. Twice the atoms moved Al₂O₃'s by 2%, and SiO₂'s by −1 ± 8%. VASP's force constants, with our own sum, agreed within 3% in two cells.", "cautions": ["Some of these results are doubtful; see the notes after them."], "at_300_k_w_per_m_k": 0.493, "its_standard_error_over_the_cells": 0.01, "by_cell_at_300_k_w_per_m_k": {"1": 0.518, "2": 0.53, "3": 0.508, "4": 0.462, "5": 0.488, "6": 0.451}, "thermal_diffusivity_at_300_k_mm2_per_s": 0.254, "by_temperature_w_per_m_k": {"100 K": 0.301, "150 K": 0.381, "200 K": 0.432, "250 K": 0.467, "300 K": 0.493, "400 K": 0.527, "500 K": 0.548, "600 K": 0.561}, "notes_on_the_results": {"cautions": ["In cells 1, 2 and 6, some interpolated modes away from Γ are imaginary, and are left out."]}}, "minimum_thermal_conductivity": {"method": "Cahill and Pohl's formula, for comparison, with the speeds of sound from Voigt's averages of VASP's r²SCAN+rVV10 elastic constants. For those a learned potential proposed how the ions follow a strain.", "known_error": "For about 75 oxides and nitrides, the value at 300 K was a median 1.0 times the measured one, and 0.7 to 1.6 for eight in ten. Such cells' Young's moduli average about a fifth under the measured ones, so the speeds are probably a tenth low.", "longitudinal_and_transverse_speeds_km_per_s": [3.5, 2.0], "at_300_k_w_per_m_k": 0.64, "at_high_temperature_w_per_m_k": 0.67}, "thermodynamics": {"method": "Our harmonic sums over the same r²SCAN+rVV10 modes of our DFT code, at constant volume.", "known_error": "They weren't checked against measurements. They leave out anharmonicity, expansion, the glass transition and the configurational entropy.", "heat_capacity_j_per_g_k": {"100 K": 0.186, "150 K": 0.263, "200 K": 0.322, "250 K": 0.369, "300 K": 0.406, "400 K": 0.457, "500 K": 0.488, "600 K": 0.507}, "vibrational_entropy_at_300_k_j_per_k_and_mole_of_atoms": 20.8, "zero_point_energy_mev_per_atom": 74.4}, "vibrations": {"method": "Our sums over the same harmonic r²SCAN+rVV10 modes and Allen–Feldman diffusivities of our DFT code, with the cells pooled. A participation ratio is 1 where all atoms share a mode's energy equally.", "known_error": "They weren't checked against measurements. In four cells of various glasses, VASP's wavenumbers agreed within about 5 cm⁻¹ (root mean square). So small a cell describes the lowest band poorly, and overstates a localised mode's participation ratio.", "columns": ["per cent of the modes", "their mean diffusivity in mm²/s", "per cent of the conductivity at 300 K", "their mean participation ratio at Γ", "per cent of the infrared intensity at Γ, by the Born charges of every cell"], "by_wavenumber_per_cm": {"0 to 100": [12.8, 0.447, 30.9, 0.26, 1.0], "100 to 200": [17.3, 0.307, 27.6, 0.41, 3.4], "200 to 300": [17.2, 0.265, 22.0, 0.4, 10.0], "300 to 400": [10.7, 0.173, 8.2, 0.32, 8.5], "400 to 500": [7.4, 0.092, 2.6, 0.14, 8.3], "500 to 600": [9.8, 0.106, 3.3, 0.18, 12.3], "600 to 700": [4.7, 0.086, 1.1, 0.1, 8.5], "700 to 800": [6.7, 0.109, 1.5, 0.1, 21.5], "800 to 900": [8.2, 0.173, 2.3, 0.15, 20.2], "900 to 1000": [4.6, 0.099, 0.6, 0.08, 5.3], "1000 to 1100": [0.5, 0.033, 0.0, 0.02, 1.1]}}, "dielectric_response": {"method": "Perturbation theory in r²SCAN+rVV10 by our DFT code, on a shifted 2×2×2 mesh, with the ions' part from the harmonic modes at Γ. One soft mode can dominate that part in a cell, so these are medians over every cell.", "known_error": "These weren't themselves checked against measurements. In 356 oxide cells both constants were a median 2% above those of a method in VASP, whose static constant erred by about 25% against measured oxides. That one was 1.6 to 1.8 times too high for five of nine films with much La or Zr, and only 0.4 to 0.6 of the four highest measured constants, those of Nb₂O₅, SrTa₂O₆, LaLuO₃ and a bismuth borate.", "electronic_dielectric_constant": 3.09, "static_dielectric_constant": 8.76, "mean_born_charges_e": {"Al": 2.77, "Bi": 3.74, "Ge": 3.36, "O": -1.82}}, "run_times": ["r²SCAN+rVV10 relaxation, perturbation theory with a field and Allen–Feldman sums in our DFT code, 6 runs (98 to 103 atoms): 699 to 1,211 s each on 16 vCPUs (AMD EPYC)."]}